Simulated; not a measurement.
{"formula": "MgMnP4O12", "space_group": "C2/c", "property": "electric field gradients and quadrupole couplings", "method": {"name": "r²SCAN+U (U = 1.7 eV on Mn)", "program": "dft", "known_error": "In our tests on 74 crystals, none a known magnet or with a U, 83 quadrupole couplings lay typically 10% from the measured ones, but small ones can be far off, and in four salts with nearly degenerate d orbitals Fe's Mössbauer splittings were mostly 1.6 to 3 times too large."}, "notes": ["The gradients are for atoms at rest. Vzz is the tensor's principal value of largest size. A coupling is the size of eQVzz/h, for the isotope's tabulated quadrupole moment Q (Stone, IAEA, INDC(NDS)-0833, 2021). A site's number counts its element's sites in the structure's order.", "The gradients are those of the magnetic state, whose order, uneven filling of the orbitals or slight distortion can give a site a gradient or an asymmetry that the structure's symmetry forbids. Where it makes a site's atoms differ, the largest is given. An NQR line leaves out the hyperfine field of that order, which would split it.", "The remaining notes are on the crystal's structure and ground state.", "In our tests on oxides of divalent Mn or Ni, the gap in r²SCAN with a U was mostly too narrow, by up to 1.8 eV.", "r²SCAN+U can choose the wrong magnetic order, or give one to a crystal that really has none."], "structure": {"cell": {"a": 11.94, "b": 8.323, "c": 10.236, "beta": 119.55}, "sites": [["Mg", "4e", 0, 0.546, 0.25], ["Mn", "4c", 0.25, 0.25, 0], ["P", "8f", 0.0098, 0.2404, 0.4796], ["P", "8f", 0.1966, 0.0107, 0.6925], ["O", "8f", 0.0281, 0.378, 0.4025], ["O", "8f", 0.0416, 0.2669, 0.9139], ["O", "8f", 0.0785, 0.1095, 0.1434], ["O", "8f", 0.1433, 0.1463, 0.5652], ["O", "8f", 0.1987, 0.4273, 0.8228], ["O", "8f", 0.2285, 0.077, 0.84]], "relaxed_in": "r²SCAN+U (U = 1.7 eV on Mn)", "starting_structure": "a calculated one from the Materials Project"}, "values": {"sites": {"Mg": {"Vzz_1e21_V_per_m2": 0.65, "asymmetry": 0.09, "isotope": "25Mg", "quadrupole_coupling_size_MHz": 3.14, "highest_NQR_line_MHz": 0.941}, "Mn": {"Vzz_1e21_V_per_m2": 3.24, "asymmetry": 0.78, "Vzz_axis": "at 82° to its shortest bond (to O)", "isotope": "55Mn", "quadrupole_coupling_size_MHz": 25.8, "highest_NQR_line_MHz": 7.08}, "P1": {"Vzz_1e21_V_per_m2": -7.42, "asymmetry": 0.6}, "P2": {"Vzz_1e21_V_per_m2": -7.06, "asymmetry": 0.71}, "O1": {"Vzz_1e21_V_per_m2": 9.06, "asymmetry": 0.12, "isotope": "17O", "quadrupole_coupling_size_MHz": 5.61, "highest_NQR_line_MHz": 1.68}, "O2": {"Vzz_1e21_V_per_m2": 8.79, "asymmetry": 0.43, "isotope": "17O", "quadrupole_coupling_size_MHz": 5.44, "highest_NQR_line_MHz": 1.58}, "O3": {"Vzz_1e21_V_per_m2": 14.5, "asymmetry": 0.16, "isotope": "17O", "quadrupole_coupling_size_MHz": 9.0, "highest_NQR_line_MHz": 2.69}, "O4": {"Vzz_1e21_V_per_m2": 13.6, "asymmetry": 0.37, "isotope": "17O", "quadrupole_coupling_size_MHz": 8.41, "highest_NQR_line_MHz": 2.46}, "O5": {"Vzz_1e21_V_per_m2": 9.02, "asymmetry": 0.42, "isotope": "17O", "quadrupole_coupling_size_MHz": 5.58, "highest_NQR_line_MHz": 1.62}, "O6": {"Vzz_1e21_V_per_m2": 9.26, "asymmetry": 0.09, "isotope": "17O", "quadrupole_coupling_size_MHz": 5.73, "highest_NQR_line_MHz": 1.72}}}, "ground_state": {"method": "r²SCAN+U", "program": "dft", "energy_above_hull_meV_per_atom": 5, "magnetic_order": "antiferromagnetic"}, "notes_on_the_results": {"notes": ["By Löwdin's projections, Mn's d orbitals hold 5.20 electrons, and dxy + dx²−y² − (dxz + dyz)/2 − dz² is +0.01, with z along the axis of Vzz. These counts move charge from anions to cations, so they compare only between sites with like neighbours, and to about 0.03 electron. A positive imbalance makes Vzz more positive, but uneven p orbitals, which aren't counted, often outweigh it."]}, "run_times": {"this_property": ["r²SCAN+U single point with electric field gradients (36 atoms, 100 k-points, spin-polarised): 54 s on 16 vCPUs (AMD EPYC).", "r²SCAN+U single point (36 atoms, 100 k-points, spin-polarised): 91 s on 16 vCPUs (AMD EPYC).", "Together these used 39 vCPU-minutes."]}}